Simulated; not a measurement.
{"formula": "Cu2ZnGeSe4", "space_group": "I-42m", "property": "self-trapping of a carrier as a small polaron", "of": {"carrier": "hole"}, "method": {"name": "r²SCAN supercell at one k-point, searched from several distortions in PBEsol, with the carrier's self-interaction avoided by taking its energy from an orbital of the distorted, neutral cell and its forces from a run with a twentieth of it", "program": "VASP 6.6.1, with our DFT code for the permittivities", "known_error": "In 34 cases in oxides and halides, of which only three were free holes, it agreed with measurement on whether a carrier traps itself."}, "notes": ["A starting distortion around a single atom was calculated for Cu and Se, and for no other element.", "The remaining notes are on the crystal's structure and ground state.", "Another structure of this formula, one from our own calculations in space group I-4, lies 5 meV per atom below the crystal.", "r²SCAN puts Cu's and Ag's filled d levels too high, so such a compound's gap is typically 0.6 to 1.1 eV too narrow, and can close."], "values": {"trapping_energy_eV": 0.0}, "structure": {"cell": {"a": 5.58, "c": 11.187}, "sites": [["Cu", "4d", 0, 0.5, 0.25], ["Zn", "2a", 0, 0, 0], ["Ge", "2b", 0, 0, 0.5], ["Se", "8i", 0.2451, 0.2451, 0.3709]], "relaxed_in": "r²SCAN", "starting_structure": "a calculated one from the Materials Project"}, "ground_state": {"method": "r²SCAN", "program": "our DFT code", "energy_above_hull_meV_per_atom": 8, "magnetic_order": "none"}, "notes_on_the_results": {"notes": ["The supercell has 48 atoms, and its images lie 10.4 Å apart. In that cell, at one mean-value k-point, away from Γ, VASP relaxed five starting distortions with PBEsol, in which none bound the hole, and then the likeliest of them with r²SCAN. In r²SCAN, at that k-point, the undistorted cell's highest filled orbital is 61% on Cu and 37% on Se, counting only what lies within spheres about the atoms.", "No self-trapped hole was found. From the likeliest starting structure it spread too far to count as localised in both functionals, even when the forces that it exerts on the atoms were artificially increased. So the trapping energy is given as 0. A large polaron, wider than the cell, isn't ruled out."]}, "run_times": {"this_property": ["Our DFT code, r²SCAN single point (8 atoms, 75 k-points): 7 s on 4 vCPUs (AMD EPYC).", "Our DFT code, r²SCAN DFPT permittivity and Born charges with their ground state (8 atoms, 75 k-points): 11 min on 4 vCPUs (AMD EPYC).", "Our DFT code, r²SCAN DFPT Γ-point phonons with their ground state (8 atoms, 75 k-points): 12 min on 16 vCPUs (AMD EPYC)."]}}